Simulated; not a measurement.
{"formula": "Ni3RhSi4", "space_group": "Pm", "property": "plasma frequency and Fermi velocity", "method": {"name": "r²SCAN", "program": "The DFT code and BoltzTraP2 26.3.1", "known_error": "In our tests on 28 metals, its plasma frequencies missed the measured ones by 13% in the median and were mostly too high, most of all in the magnets Fe and FeSn, at 1.7 and 2.6 times the measured."}, "notes": ["BoltzTraP2 interpolated the bands from 548 irreducible k-points. The sums over the Fermi surface are at 300 K, without spin–orbit coupling. The plasma frequency is Drude's, unscreened. All electrons are taken to have one mean free path λ, which isn't calculated. Correlations that make electrons heavier are left out."], "values": {"plasma_frequency_eV": 4.24, "rms_fermi_velocity_1e5_m_per_s": 5.93, "resistivity_times_mean_free_path_1e-16_ohm_m2": 16.9, "lowest_plasma_frequency_eV": 2.97, "highest_plasma_frequency_eV": 4.76, "resistivity_times_mean_free_path_along_best_axis_1e-16_ohm_m2": 13.0, "resistivity_times_mean_free_path_along_worst_axis_1e-16_ohm_m2": 32.6}, "structure": {"cell": {"a": 5.256, "b": 3.264, "c": 5.807, "beta": 90.01}, "sites": [["Ni", "1a", 0, 0, 0], ["Ni", "1a", 0.496, 0, 0.8914], ["Ni", "1b", 0.5089, 0.5, 0.5105], ["Rh", "1b", 0.0081, 0.5, 0.387], ["Si", "1a", 0.3282, 0, 0.2699], ["Si", "1a", 0.8186, 0, 0.6328], ["Si", "1b", 0.1859, 0.5, 0.7775], ["Si", "1b", 0.6817, 0.5, 0.1158]], "relaxed_in": "r²SCAN", "starting_structure": "a calculated one, made by putting other elements into a structure from the Materials Project or the Crystallography Open Database and relaxing it with the learned potential PET-OMat"}, "ground_state": {"method": "r²SCAN", "program": "dft", "energy_above_hull_meV_per_atom": 4, "magnetic_order": "none"}, "notes_on_the_results": {"notes": ["The plasma frequency is 4.76 eV along a, 4.73 along b and 2.97 along c, with a root mean square of 4.24. On their own k-mesh, these sums have 0.24 states per eV and atom at the Fermi level.", "The resistivity times λ is 13.0 × 10⁻¹⁶ Ω m² along a, 14.3 along b and 32.6 along c, with a harmonic mean of 16.9."]}, "run_times": {"this_property": ["r²SCAN single point with band energies, 3 runs (8 atoms, 450 k-points): from 15 s (bands at 200 k-points) to 16 s (bands at 320 k-points) on 16 vCPUs (AMD EPYC), summing to 46 s.", "BoltzTraP2, band interpolation and Boltzmann transport, 2 runs (8 atoms, 4 bands): 5 s (200 irreducible k-points) and 6 s (548 irreducible k-points) on 4 vCPUs (AMD EPYC).", "Together these used 13 vCPU-minutes."]}}